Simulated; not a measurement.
{"formula": "Ca2GeO4", "space_group": "Pnma", "property": "barrier to an ion's migration", "of": {"ion": "Ca", "charge": 2, "mechanism": "vacancy", "path": "the easiest"}, "method": {"name": "r²SCAN in a supercell, on paths from nudged elastic bands in the learned potential PET-MAD", "program": "The DFT code, with UPET 0.3.1 and ASE 3.30 for the paths", "known_error": "For doubly charged ions in crystals without moments we have compared only four barriers with measurements, which plain r²SCAN missed by 0.1 to 0.3 eV, three of them too low."}, "notes": ["The barrier is the least energy, above the lowest form of one isolated vacancy, at which the hops that were found join into an endless path. The energy to make the vacancy, its binding to other defects, and zero-point motion are left out.", "The supercell has 56 atoms and repeats every 8.6 Å, with the crystal's lattice held. The vacancy is made by removing Ca²⁺, against a uniform background charge, so no polaron goes with it.", "The potential's own figures and the size corrections come from structures that the learned potential PET-MAD relaxed and DFT didn't. The potential was trained on r²SCAN, and has no notion of charge.", "Each energy has its own size correction, for the strain between the defect and its periodic copies, which the potential finds in a cell of 224 atoms. By a sum over point charges, the charge's interaction with its copies makes the barrier too high by about 1.1 eV divided by the static permittivity, which wasn't calculated.", "An element's sites are numbered in the order in which the structure lists them.", "The search follows a limited number of forms and hops, and can miss a lower path.", "Fixed settings of the search for hops, unless a run says otherwise: BFGS relaxes the defect's forms to 0.015 eV/Å or for 150 steps, whichever comes first. Each hop is first relaxed halfway along, in up to 5 of the roomiest ways past the atoms in between. Only hops that may bear on a barrier, and a few more, get a band, by one of those ways. Another way gets one only if its middle lies below that band's top, so a lower way can be missed. A band starts with 5 to 9 images between its ends, and has springs of 1 eV/Å² and the improved tangent. FIRE moves it to 0.3 eV/Å or for 25 steps, and then, with its top image climbing and looser limits for the others, to 0.04 eV/Å or for 80 steps. A band that passes a resting place is split there. A top image that hasn't settled is then moved on its own, by BFGS. A hop is given up if its ends relax to other places, if over 0.12 eV/Å is left on its top image, or if an atom jumps over 2.2 Å between images. In a larger cell BFGS relaxes each form and saddle to 0.01 eV/Å or for 110 steps, with a saddle kept from moving along its unstable mode, or along its band if none is found. It counts as lost there if its fastest atom's distance to one of its 4 nearest neighbours changes by over 0.3 Å. Any band still running 120 minutes into the search is stopped, and so is any relaxation at 180 minutes.", "Fixed settings of the denser bands in PET-MAD: up to 12 hops that still have no saddle, and may decide the easiest path or the barrier that was asked for, get such bands from two starts, and keep the lower. Those have 7 to 35 images between their ends, whatever number the run has set, and springs of 5 eV/Å². FIRE moves them whole for up to 250 steps, and only then do their top images climb, by BFGS. They are given up 220 minutes into the search, and in this potential the search's other two limits on time are 180 minutes longer than usual.", "Fixed settings of DFT's correction of a hop: it takes up to 10 quasi-Newton steps, which start from the potential's force constants and move no atom over 0.2 Å. They end once the next is predicted to change the energy by under 0.02 eV, or 0.06 after the last that is allowed, and that change is added. A saddle whose first forces reach 0.15 eV/Å (rms) is also tested by a step off it, if any step is left.", "The remaining notes are on the crystal's structure and ground state.", "The gap in r²SCAN is typically 20 to 30% too narrow, by our tests."], "caution": "The crystal's structure or ground state is in some doubt; see the notes after the results.", "structure": {"cell": {"a": 11.388, "b": 6.778, "c": 5.238}, "sites": [["Ca", "4a", 0, 0, 0], ["Ca", "4c", 0.2204, 0.25, 0.4922], ["Ge", "4c", 0.4039, 0.25, 0.9303], ["O", "4c", 0.0461, 0.25, 0.7124], ["O", "4c", 0.4072, 0.25, 0.2634], ["O", "8d", 0.1637, 0.5438, 0.2837]], "relaxed_in": "r²SCAN", "starting_structure": "a measured one from the Crystallography Open Database"}, "values": {"barrier_eV": 1.04, "path_crosses_the_crystal": "along b", "hops_calculated_in_DFT": [{"between": "Ca1 and Ca1", "length_Å": 3.39, "direction": "along b", "saddle_above_the_lowest_form_eV": 1.04}], "neighbours_of_the_moving_ion": {"at_the_limiting_saddle": "3 O at 2.16 to 2.29 Å, 1 more O at 2.74 Å and 3 Ge at 3.18 to 3.41 Å", "nearest_other_atom_there": "Ca at 3.18 Å", "nearest_O_there_had_they_not_moved": "1.87 to 2.32 Å", "nearest_O_when_it_is_on_its_lattice_site": "6 at 2.33 to 2.40 Å"}, "size_correction_in_the_barrier_eV": -0.07, "by_the_learned_potential_alone": {"barrier_eV": 1.02, "energies_along_the_limiting_hop_without_size_correction_eV": [0.0, 0.29, 0.84, 1.09, 0.99, 1.09, 0.8, 0.26, 0.01], "limiting_hop_bows_by_Å": 0.8}}, "ground_state": {"method": "r²SCAN", "program": "dft", "energy_above_hull_meV_per_atom": 0, "magnetic_order": "none"}, "notes_on_the_results": {"notes": ["As the potential relaxes it, without DFT, the vacancy is lowest at Ca1. It is 1.18 eV higher at Ca2.", "In the potential, and before any correction for the cell's size, the limiting hop has a resting place on the way, 0.10 eV below the saddle.", "On the potential's vacancy and saddle, r²SCAN found forces of 0.27 eV/Å (rms). Relaxing them in r²SCAN moved atoms by up to 0.06 Å. That took 2 steps for the vacancy and 2 steps for the saddle.", "Of 7 candidate hops, the potential has a finished band for 4. With no correction for the cell's size, it has the limiting hop's top at 1.09 eV. The lowest hops that this calculation left to the potential are one from Ca1 to Ca2, of 3.61 Å along ⟨110⟩, with its top at 1.66 eV; one from Ca1 to Ca2, of 4.03 Å, at 1.87 eV; one from Ca1 to Ca2, of 3.98 Å, at 1.98 eV. Those with no finished band include one from Ca2 to Ca2, of 4.34 Å, whose roughly relaxed middle lies at 2.94 eV.", "Joining hops into one network in all three directions takes 1.73 eV, by a calculation that rests partly on structures which only the potential relaxed.", "In the supercell the potential has 1.09 eV for the saddle that limits its own easiest path, and on the same structures, with no atom moved, a second potential, PET-OMat, has 1.02 eV.", "The remaining notes are on the crystal's structure and ground state.", "Learned potentials relaxed some other structures of this formula and put them higher, and DFT didn't calculate them, so one may still be lower."]}, "run_times": {"this_property": ["The learned potential PET-MAD, relaxations and nudged elastic bands for a vacancy's hops, then single points of the smaller cell in PET-OMat (55 atoms, at least 4 paths, minima and saddles relaxed again with 223 atoms): 6.5 min on 16 vCPUs (AMD EPYC).", "The learned potential PET-MAD, finite-difference Hessian to precondition DFT's steps, 2 runs (55 atoms): 37 to 39 s each on 4 vCPUs (Intel Xeon).", "r²SCAN single point, 7 runs (55 atoms, 1 k-point, charged cell): 16 to 36 s each on 4 vCPUs (Intel Xeon), summing to 2.9 min.", "Together these used 2.0 vCPU-hours."]}}